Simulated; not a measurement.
{"material": "amorphous Al₀.₆Y₀.₄O₁.₅ on GaAs", "family": "amorphous insulators on silicon, germanium and other cubic channels", "design": {"channel": "GaAs", "host": "Al", "guest": "Y", "share": 0.4, "nitrogen": 0}, "what": "one periodic stack of amorphous Al₀.₆Y₀.₄O₁.₅ and GaAs(001), with two interfaces", "formula": "Al35Ga48Y23As40O99", "method": "A stack is periodic, with two abrupt interfaces on GaAs(001), and has no native oxide, interlayer, hydrogen or fixed charge. Both of the channel's faces end in Ga. The insulator has just enough extra anions to take the electrons of the faces' cut bonds. The insulator was melted and quenched between the faces by the learned potential PET-MAD, with every mass set to 25 u, under restraints that keep the channel whole, its back bonds free of anions, the anions apart and the film unpolarised. Then r²SCAN relaxed it for up to about eight steps at one k-point, with the channel's inner planes held, and lined up the two sides by the potentials at their atoms. The insulator's edges are medians over 6 cells of the glass alone, which PET-MAD quenched and r²SCAN relaxed. They are from PBE0 with 1/ε∞ of exact exchange, in one snapshot of PET-MAD's zero-point and 300 K vibrations. The channel's edges are HSE06's at r²SCAN's lattice, with the valence edge raised as spin–orbit coupling raises r²SCAN's. The code is our DFT code, but for the channel's lattice and spin–orbit shift and the glass's ε∞, which are VASP's.", "check_against_measurements": {"summary": "This method failed its check, against internal photoemission from one group on 12 channels and photoemission from seven groups on silicon. Between channels, a change in the insulator's conduction edge over the channel's valence edge was 0.68 eV off (root mean square), where 0.5 was allowed and predicting no change gives 0.70. A change of insulator was 0.69 eV off for electrons, against 0.64, and 0.87 for holes, against 0.92. Without silica, both were about twice as far off as predicting no change. Against internal photoemission, the conduction edges of insulators other than silica lay 0.5 eV too low on silicon, on average, and 0.5 eV too high on germanium. Barriers for holes were 0.7 eV too high on average, and Al₂O₃'s and HfO₂'s on silicon 0.9 to 2.3 eV too high. Nine of the alloy channels weren't compared, SiGe among them. The channel's gap, which the barrier for electrons subtracts, is unchecked, as are the density, the permittivity and the bonds.", "properties": {}}, "caveats": ["The potential feels no long-range field, and it sets where the ions near the interface end up, and so the interface's dipole. Melting eight pairs again in r²SCAN moved their mean barriers by up to 0.7 eV, and the standard errors leave that out.", "A stack has a gap if r²SCAN gives it over 0.3 eV at its one k-point. The others are averaged in, and the mean is unsound if they are the majority.", "By our own rule, a cell is partly crystallised if its cations' strongest Bragg peak is over half a perfect crystal's. Glassy ones have 0.15 to 0.4 of it, and some lie between.", "The hybrid's gaps of these glasses can miss those of real films by about 2 eV either way. Silica's is 9.9 eV against a measured 8.9 (Afanas'ev and Stesmans, 2000)."], "against_photoemission": "This very pair wasn't compared. In the check's Al₂O₃ on GaAs, the insulator's conduction edge over the channel's valence edge is 0.12 eV below one group's measured value, and the barrier for holes is 1.19 eV above what follows from that group's gap of the insulator. This design may miss by another amount.", "this_stack": {"electron_barrier_ev": 2.239, "hole_barrier_ev": 3.164, "r2scan_gap_at_one_k_point_ev": 1.716}, "mean_of_all_stacks": {"electron_barrier_ev": 2.099, "hole_barrier_ev": 3.305, "percent_with_a_gap": 100.0}, "partly_crystallised": false, "strongest_bragg_peak_of_the_cations": 0.211, "mean_atom_of_the_channel_faces": {"bonds_to_insulator_anions": 2.188, "bonds_to_insulator_cations": 0.375, "bonds_along_the_face": 0.0, "share_with_under_four_bonds": 0.0}, "largest_force_left_ev_angstrom": 0.078, "quench_ps": 13.8, "structure_from_learned_potential": {"lattice_angstrom": [[11.336, 0.0, 0.0], [0.0, 11.336, 0.0], [0.0, 0.0, 32.119]], "sites_fractional": [["Ga", 0.0432, 0.052, 0.4465], ["Ga", 0.2561, 0.2753, 0.4271], ["Ga", 0.9726, 0.4957, 0.4427], ["Ga", 0.2854, 0.7607, 0.4481], ["Ga", 0.4703, 0.0012, 0.4428], ["Ga", 0.7564, 0.2661, 0.4312], ["Ga", 0.4843, 0.4921, 0.4562], ["Ga", 0.7107, 0.7255, 0.4502], ["As", 0.1159, 0.3965, 0.3912], ["As", 0.3698, 0.1245, 0.3926], ["As", 0.1316, 0.8796, 0.4062], ["As", 0.3837, 0.6217, 0.4015], ["As", 0.6084, 0.3832, 0.3991], ["As", 0.886, 0.126, 0.3979], ["As", 0.622, 0.882, 0.4047], ["As", 0.8611, 0.635, 0.4003], ["Ga", 0.0032, 0.2539, 0.3514], ["Ga", 0.2447, 0.9939, 0.3531], ["Ga", 0.9997, 0.7556, 0.3573], ["Ga", 0.2557, 0.51, 0.3523], ["Ga", 0.5012, 0.2511, 0.3525], ["Ga", 0.7523, 0.9987, 0.3554], ["Ga", 0.5037, 0.751, 0.3558], ["Ga", 0.7456, 0.5017, 0.3546], ["As", 0.125, 0.125, 0.3088], ["As", 0.375, 0.375, 0.3088], ["As", 0.125, 0.625, 0.3088], ["As", 0.375, 0.875, 0.3088], ["As", 0.625, 0.125, 0.3088], ["As", 0.875, 0.375, 0.3088], ["As", 0.625, 0.625, 0.3088], ["As", 0.875, 0.875, 0.3088], ["Ga", 0.0, 0.0, 0.2647], ["Ga", 0.25, 0.25, 0.2647], ["Ga", 0.0, 0.5, 0.2647], ["Ga", 0.25, 0.75, 0.2647], ["Ga", 0.5, 0.0, 0.2647], ["Ga", 0.75, 0.25, 0.2647], ["Ga", 0.5, 0.5, 0.2647], ["Ga", 0.75, 0.75, 0.2647], ["As", 0.125, 0.375, 0.2206], ["As", 0.375, 0.125, 0.2206], ["As", 0.125, 0.875, 0.2206], ["As", 0.375, 0.625, 0.2206], ["As", 0.625, 0.375, 0.2206], ["As", 0.875, 0.125, 0.2206], ["As", 0.625, 0.875, 0.2206], ["As", 0.875, 0.625, 0.2206], ["Ga", 0.0, 0.25, 0.1765], ["Ga", 0.25, 0.0, 0.1765], ["Ga", 0.0, 0.75, 0.1765], ["Ga", 0.25, 0.5, 0.1765], ["Ga", 0.5, 0.25, 0.1765], ["Ga", 0.75, 0.0, 0.1765], ["Ga", 0.5, 0.75, 0.1765], ["Ga", 0.75, 0.5, 0.1765], ["As", 0.125, 0.125, 0.1324], ["As", 0.375, 0.375, 0.1324], ["As", 0.125, 0.625, 0.1324], ["As", 0.375, 0.875, 0.1324], ["As", 0.625, 0.125, 0.1324], ["As", 0.875, 0.375, 0.1324], ["As", 0.625, 0.625, 0.1324], ["As", 0.875, 0.875, 0.1324], ["Ga", 0.9976, 0.001, 0.0866], ["Ga", 0.2569, 0.2453, 0.0882], ["Ga", 0.0027, 0.4971, 0.0901], ["Ga", 0.252, 0.7495, 0.0871], ["Ga", 0.4926, 0.0068, 0.0902], ["Ga", 0.7421, 0.2556, 0.0859], ["Ga", 0.5009, 0.4986, 0.085], ["Ga", 0.7506, 0.7512, 0.09], ["As", 0.1386, 0.3822, 0.0465], ["As", 0.3895, 0.1375, 0.0418], ["As", 0.1255, 0.8734, 0.0425], ["As", 0.3825, 0.6302, 0.0392], ["As", 0.6161, 0.3756, 0.0351], ["As", 0.8677, 0.13, 0.0418], ["As", 0.6216, 0.8805, 0.0499], ["As", 0.874, 0.6206, 0.0493], ["Ga", 0.9979, 0.2719, 0.0072], ["Ga", 0.2862, 0.9784, 0.0082], ["Ga", 0.9993, 0.7338, 0.0041], ["Ga", 0.2337, 0.5257, 0.998], ["Ga", 0.4997, 0.2671, 0.9755], ["Ga", 0.7002, 0.0344, 0.005], ["Ga", 0.5162, 0.7636, 0.9984], ["Ga", 0.7734, 0.4915, 0.0002], ["Al", 0.6417, 0.1036, 0.5186], ["O", 0.5466, 0.7499, 0.6624], ["Al", 0.3026, 0.2632, 0.6699], ["Al", 0.2184, 0.1619, 0.8422], ["O", 0.2646, 0.0282, 0.9498], ["Al", 0.4587, 0.8695, 0.8608], ["Y", 0.3422, 0.5762, 0.5596], ["O", 0.5923, 0.5124, 0.6886], ["O", 0.5242, 0.3083, 0.8057], ["Al", 0.306, 0.9788, 0.7873], ["Y", 0.7793, 0.1092, 0.7592], ["Al", 0.4553, 0.7304, 0.6193], ["Al", 0.3783, 0.9347, 0.9312], ["O", 0.6937, 0.9451, 0.957], ["Al", 0.1627, 0.7649, 0.7509], ["O", 0.9985, 0.9597, 0.8966], ["O", 0.6156, 0.6124, 0.473], ["O", 0.36, 0.8673, 0.6288], ["O", 0.2693, 0.4556, 0.8398], ["Y", 0.6329, 0.8478, 0.7882], ["O", 0.9861, 0.4184, 0.8047], ["O", 0.3923, 0.3885, 0.6579], ["O", 0.5945, 0.9622, 0.546], ["O", 0.2561, 0.4948, 0.9405], ["Y", 0.4073, 0.92, 0.5378], ["Al", 0.729, 0.0952, 0.8461], ["O", 0.8937, 0.9065, 0.6679], ["Y", 0.9818, 0.2345, 0.6334], ["Al", 0.6136, 0.4279, 0.8199], ["O", 0.8481, 0.3958, 0.4585], ["O", 0.3327, 0.8404, 0.8916], ["O", 0.6462, 0.2181, 0.7237], ["O", 0.1043, 0.627, 0.978], ["O", 0.9853, 0.8281, 0.5512], ["O", 0.2299, 0.7127, 0.7044], ["O", 0.1515, 0.1886, 0.8906], ["O", 0.086, 0.4395, 0.4863], ["O", 0.7981, 0.9538, 0.8228], ["O", 0.0729, 0.19, 0.9646], ["Al", 0.4903, 0.1628, 0.821], ["O", 0.1975, 0.2337, 0.6284], ["Al", 0.9717, 0.5015, 0.68], ["O", 0.5971, 0.2168, 0.5557], ["Y", 0.2811, 0.5193, 0.6961], ["Y", 0.0406, 0.9652, 0.7046], ["O", 0.8754, 0.2773, 0.7482], ["Y", 0.3354, 0.3394, 0.7845], ["Y", 0.0703, 0.2901, 0.7423], ["O", 0.0461, 0.152, 0.6916], ["Al", 0.7076, 0.3033, 0.5827], ["Al", 0.8904, 0.4275, 0.9309], ["Y", 0.9499, 0.7898, 0.6191], ["O", 0.3621, 0.3499, 0.4624], ["Al", 0.8514, 0.3485, 0.7982], ["O", 0.7251, 0.4329, 0.7823], ["O", 0.9334, 0.9948, 0.7585], ["O", 0.8309, 0.2105, 0.5881], ["Y", 0.654, 0.6221, 0.8909], ["O", 0.3792, 0.1307, 0.6656], ["O", 0.1971, 0.2526, 0.5353], ["O", 0.0238, 0.065, 0.5821], ["O", 0.5048, 0.9776, 0.9008], ["O", 0.221, 0.0095, 0.8323], ["O", 0.0108, 0.0318, 0.502], ["O", 0.7044, 0.4316, 0.8652], ["Al", 0.1963, 0.326, 0.5833], ["Al", 0.7542, 0.8043, 0.949], ["Al", 0.1237, 0.5841, 0.5043], ["O", 0.464, 0.74, 0.5628], ["Y", 0.9624, 0.1423, 0.9078], ["Y", 0.1411, 0.8537, 0.8673], ["O", 0.8872, 0.3778, 0.6633], ["O", 0.3172, 0.6459, 0.6307], ["O", 0.8131, 0.2085, 0.823], ["O", 0.2088, 0.9167, 0.75], ["Al", 0.9111, 0.8657, 0.7886], ["O", 0.2026, 0.6937, 0.7973], ["O", 0.784, 0.779, 0.8956], ["O", 0.9459, 0.2566, 0.5192], ["O", 0.2551, 0.6579, 0.4928], ["Al", 0.0715, 0.9542, 0.5435], ["O", 0.7453, 0.7204, 0.7002], ["Al", 0.0166, 0.5363, 0.5891], ["O", 0.7729, 0.5271, 0.9424], ["O", 0.9108, 0.396, 0.9852], ["Y", 0.7023, 0.8837, 0.664], ["O", 0.8841, 0.8021, 0.9755], ["O", 0.7198, 0.2212, 0.4868], ["Y", 0.6321, 0.5861, 0.5421], ["Al", 0.815, 0.3342, 0.5068], ["Y", 0.1024, 0.5449, 0.8335], ["O", 0.7653, 0.769, 0.5116], ["O", 0.3451, 0.2605, 0.9491], ["O", 0.5501, 0.3655, 0.9291], ["O", 0.3601, 0.5125, 0.7563], ["O", 0.481, 0.4796, 0.5156], ["O", 0.1406, 0.5785, 0.5587], ["Al", 0.9105, 0.1223, 0.5471], ["O", 0.7891, 0.0341, 0.5314], ["O", 0.5647, 0.7632, 0.8513], ["Al", 0.1223, 0.5716, 0.9265], ["Al", 0.2504, 0.7759, 0.6537], ["O", 0.5125, 0.5301, 0.8435], ["Y", 0.4055, 0.6464, 0.8003], ["O", 0.8949, 0.6116, 0.5664], ["Al", 0.5291, 0.4523, 0.6421], ["O", 0.5265, 0.5607, 0.6025], ["Al", 0.9108, 0.713, 0.5255], ["O", 0.9925, 0.6466, 0.4855], ["O", 0.1032, 0.4526, 0.7021], ["O", 0.7415, 0.4149, 0.5458], ["Y", 0.5186, 0.0872, 0.7156], ["Al", 0.6368, 0.0542, 0.9206], ["O", 0.8015, 0.755, 0.7799], ["Al", 0.5998, 0.6629, 0.7041], ["O", 0.366, 0.2132, 0.8521], ["O", 0.6222, 0.3327, 0.6272], ["O", 0.1276, 0.8699, 0.6454], ["O", 0.0032, 0.7719, 0.744], ["O", 0.0547, 0.3861, 0.5944], ["O", 0.3978, 0.106, 0.7766], ["O", 0.6033, 0.0406, 0.6549], ["O", 0.8833, 0.5447, 0.7215], ["O", 0.1704, 0.2368, 0.7981], ["O", 0.9771, 0.8201, 0.8347], ["Al", 0.6785, 0.3168, 0.9009], ["Al", 0.7335, 0.8947, 0.5492], ["O", 0.3807, 0.882, 0.47], ["O", 0.0159, 0.4754, 0.9053], ["Y", 0.7389, 0.3874, 0.7117], ["O", 0.5426, 0.6987, 0.7541], ["O", 0.4026, 0.8752, 0.9806], ["O", 0.1355, 0.6697, 0.8863], ["O", 0.6568, 0.9609, 0.7335], ["O", 0.504, 0.0957, 0.4889], ["O", 0.618, 0.7172, 0.9555], ["O", 0.8283, 0.2893, 0.9162], ["O", 0.0055, 0.6034, 0.6395], ["O", 0.2664, 0.3025, 0.7206], ["O", 0.6069, 0.0623, 0.8128], ["Al", 0.2162, 0.1758, 0.9412], ["Al", 0.8608, 0.6903, 0.735], ["Y", 0.4039, 0.2721, 0.5236], ["O", 0.3336, 0.3902, 0.5749], ["Y", 0.2403, 0.028, 0.6133], ["Y", 0.3717, 0.3897, 0.8938], ["O", 0.3811, 0.0979, 0.5724], ["O", 0.6054, 0.1387, 0.9682], ["O", 0.6247, 0.1789, 0.8815], ["O", 0.1313, 0.1941, 0.4567], ["Al", 0.0889, 0.2853, 0.4992], ["O", 0.2172, 0.9294, 0.5542], ["Al", 0.8694, 0.8936, 0.8712], ["O", 0.7649, 0.835, 0.5978], ["O", 0.4136, 0.8768, 0.8074], ["O", 0.7843, 0.0366, 0.8939], ["Y", 0.5173, 0.1512, 0.6154]]}, "structure_after_r2scan": {"lattice_angstrom": [[11.336, 0.0, 0.0], [0.0, 11.336, 0.0], [0.0, 0.0, 32.119]], "sites_fractional": [["Ga", 0.0455, 0.0456, 0.446], ["Ga", 0.2575, 0.2718, 0.4261], ["Ga", 0.9776, 0.4915, 0.4429], ["Ga", 0.2874, 0.7574, 0.447], ["Ga", 0.4709, 0.0016, 0.4421], ["Ga", 0.7598, 0.2626, 0.4301], ["Ga", 0.4919, 0.4919, 0.4551], ["Ga", 0.7159, 0.7215, 0.4495], ["As", 0.1179, 0.3954, 0.3911], ["As", 0.3708, 0.1225, 0.3914], ["As", 0.1319, 0.8752, 0.4055], ["As", 0.3869, 0.6205, 0.4007], ["As", 0.6116, 0.3802, 0.3987], ["As", 0.8883, 0.1226, 0.3974], ["As", 0.6239, 0.8804, 0.4051], ["As", 0.8627, 0.6302, 0.3999], ["Ga", 0.0031, 0.2533, 0.3516], ["Ga", 0.2435, 0.992, 0.3529], ["Ga", 0.999, 0.7534, 0.3571], ["Ga", 0.257, 0.5105, 0.3522], ["Ga", 0.5013, 0.2506, 0.3521], ["Ga", 0.7517, 0.9976, 0.3555], ["Ga", 0.505, 0.7521, 0.3558], ["Ga", 0.746, 0.5006, 0.3543], ["As", 0.125, 0.125, 0.3088], ["As", 0.375, 0.375, 0.3088], ["As", 0.125, 0.625, 0.3088], ["As", 0.375, 0.875, 0.3088], ["As", 0.625, 0.125, 0.3088], ["As", 0.875, 0.375, 0.3088], ["As", 0.625, 0.625, 0.3088], ["As", 0.875, 0.875, 0.3088], ["Ga", 0.0, 0.0, 0.2647], ["Ga", 0.25, 0.25, 0.2647], ["Ga", 0.0, 0.5, 0.2647], ["Ga", 0.25, 0.75, 0.2647], ["Ga", 0.5, 0.0, 0.2647], ["Ga", 0.75, 0.25, 0.2647], ["Ga", 0.5, 0.5, 0.2647], ["Ga", 0.75, 0.75, 0.2647], ["As", 0.125, 0.375, 0.2206], ["As", 0.375, 0.125, 0.2206], ["As", 0.125, 0.875, 0.2206], ["As", 0.375, 0.625, 0.2206], ["As", 0.625, 0.375, 0.2206], ["As", 0.875, 0.125, 0.2206], ["As", 0.625, 0.875, 0.2206], ["As", 0.875, 0.625, 0.2206], ["Ga", 0.0, 0.25, 0.1765], ["Ga", 0.25, 0.0, 0.1765], ["Ga", 0.0, 0.75, 0.1765], ["Ga", 0.25, 0.5, 0.1765], ["Ga", 0.5, 0.25, 0.1765], ["Ga", 0.75, 0.0, 0.1765], ["Ga", 0.5, 0.75, 0.1765], ["Ga", 0.75, 0.5, 0.1765], ["As", 0.125, 0.125, 0.1324], ["As", 0.375, 0.375, 0.1324], ["As", 0.125, 0.625, 0.1324], ["As", 0.375, 0.875, 0.1324], ["As", 0.625, 0.125, 0.1324], ["As", 0.875, 0.375, 0.1324], ["As", 0.625, 0.625, 0.1324], ["As", 0.875, 0.875, 0.1324], ["Ga", 0.9992, 0.9984, 0.0864], ["Ga", 0.2579, 0.2439, 0.0877], ["Ga", 0.0042, 0.495, 0.0896], ["Ga", 0.2531, 0.7474, 0.0868], ["Ga", 0.4949, 0.0046, 0.0894], ["Ga", 0.7434, 0.2532, 0.0855], ["Ga", 0.5031, 0.4952, 0.0848], ["Ga", 0.7532, 0.748, 0.0897], ["As", 0.1382, 0.3776, 0.0455], ["As", 0.3873, 0.1319, 0.0401], ["As", 0.1244, 0.8676, 0.0415], ["As", 0.3826, 0.6255, 0.039], ["As", 0.6156, 0.3688, 0.0345], ["As", 0.8669, 0.1231, 0.0413], ["As", 0.622, 0.8744, 0.0491], ["As", 0.8728, 0.6148, 0.048], ["Ga", 0.9983, 0.263, 0.0068], ["Ga", 0.2854, 0.9699, 0.0067], ["Ga", 0.9994, 0.7257, 0.0028], ["Ga", 0.2346, 0.5198, 0.9974], ["Ga", 0.4947, 0.2519, 0.9748], ["Ga", 0.6997, 0.026, 0.0035], ["Ga", 0.5165, 0.7566, 0.9976], ["Ga", 0.7735, 0.482, 0.9992], ["Al", 0.645, 0.0929, 0.5162], ["O", 0.5481, 0.7419, 0.6601], ["Al", 0.3006, 0.2498, 0.6694], ["Al", 0.2129, 0.1463, 0.8401], ["O", 0.2613, 0.0156, 0.9482], ["Al", 0.4558, 0.8539, 0.8595], ["Y", 0.3545, 0.5693, 0.5598], ["O", 0.5918, 0.5034, 0.6858], ["O", 0.5205, 0.2911, 0.8034], ["Al", 0.3013, 0.9618, 0.7853], ["Y", 0.7751, 0.0947, 0.7569], ["Al", 0.4418, 0.7416, 0.622], ["Al", 0.3751, 0.9223, 0.9296], ["O", 0.6961, 0.9342, 0.9559], ["Al", 0.1555, 0.7483, 0.7508], ["O", 0.9958, 0.9446, 0.8937], ["O", 0.6214, 0.6074, 0.4725], ["O", 0.3477, 0.861, 0.6377], ["O", 0.2629, 0.4375, 0.8398], ["Y", 0.629, 0.8347, 0.7863], ["O", 0.9816, 0.4042, 0.8026], ["O", 0.4016, 0.3663, 0.6555], ["O", 0.6011, 0.9396, 0.5313], ["O", 0.257, 0.4855, 0.9399], ["Y", 0.4099, 0.9155, 0.5352], ["Al", 0.7247, 0.082, 0.8443], ["O", 0.8889, 0.9054, 0.6645], ["Y", 0.9889, 0.2248, 0.6319], ["Al", 0.6095, 0.4112, 0.8181], ["O", 0.8531, 0.3888, 0.4583], ["O", 0.3293, 0.8276, 0.8901], ["O", 0.6431, 0.2015, 0.7202], ["O", 0.1053, 0.6182, 0.9773], ["O", 0.991, 0.8142, 0.5505], ["O", 0.2203, 0.69, 0.7052], ["O", 0.1456, 0.1719, 0.8887], ["O", 0.0928, 0.4297, 0.4864], ["O", 0.7932, 0.9388, 0.8202], ["O", 0.0707, 0.1798, 0.9635], ["Al", 0.4838, 0.1459, 0.818], ["O", 0.2014, 0.2248, 0.6264], ["Al", 0.9694, 0.4887, 0.6766], ["O", 0.6046, 0.1983, 0.5568], ["Y", 0.2832, 0.5022, 0.6945], ["Y", 0.0368, 0.9529, 0.703], ["O", 0.8726, 0.2625, 0.7454], ["Y", 0.3317, 0.3281, 0.7843], ["Y", 0.0681, 0.2788, 0.7399], ["O", 0.0515, 0.1395, 0.69], ["Al", 0.7158, 0.2854, 0.5829], ["Al", 0.8889, 0.4132, 0.9303], ["Y", 0.9447, 0.7802, 0.6178], ["O", 0.3641, 0.3469, 0.4608], ["Al", 0.8474, 0.3334, 0.7953], ["O", 0.7201, 0.4159, 0.7799], ["O", 0.9281, 0.9801, 0.7565], ["O", 0.8412, 0.1967, 0.5872], ["Y", 0.6515, 0.6079, 0.8897], ["O", 0.3709, 0.1145, 0.6662], ["O", 0.2052, 0.241, 0.5336], ["O", 0.0316, 0.0512, 0.5812], ["O", 0.504, 0.9614, 0.8995], ["O", 0.2154, 0.9943, 0.8296], ["O", 0.0173, 0.0173, 0.5013], ["O", 0.6982, 0.4164, 0.8639], ["Al", 0.2022, 0.3165, 0.5812], ["Al", 0.7536, 0.7921, 0.9472], ["Al", 0.1357, 0.5742, 0.5033], ["O", 0.4535, 0.7442, 0.5671], ["Y", 0.9588, 0.1249, 0.9081], ["Y", 0.1372, 0.8366, 0.8645], ["O", 0.8865, 0.3633, 0.6609], ["O", 0.3196, 0.6363, 0.6324], ["O", 0.8079, 0.1942, 0.82], ["O", 0.2051, 0.8988, 0.748], ["Al", 0.905, 0.8508, 0.7864], ["O", 0.1975, 0.6813, 0.7978], ["O", 0.7796, 0.7646, 0.8934], ["O", 0.9527, 0.2418, 0.5174], ["O", 0.2649, 0.6515, 0.4916], ["Al", 0.0782, 0.9401, 0.543], ["O", 0.7477, 0.7102, 0.6958], ["Al", 0.0195, 0.5254, 0.5854], ["O", 0.7702, 0.5129, 0.9408], ["O", 0.9092, 0.3857, 0.9846], ["Y", 0.6996, 0.8776, 0.6602], ["O", 0.8876, 0.789, 0.9712], ["O", 0.7236, 0.2111, 0.4849], ["Y", 0.6485, 0.5664, 0.5415], ["Al", 0.8223, 0.3199, 0.5058], ["Y", 0.0978, 0.5284, 0.8334], ["O", 0.7798, 0.7614, 0.5067], ["O", 0.3405, 0.2468, 0.9465], ["O", 0.547, 0.3505, 0.9288], ["O", 0.3536, 0.5005, 0.7558], ["O", 0.489, 0.471, 0.5138], ["O", 0.148, 0.5713, 0.5578], ["Al", 0.9187, 0.1088, 0.5462], ["O", 0.7942, 0.0261, 0.5312], ["O", 0.5597, 0.7458, 0.8491], ["Al", 0.1212, 0.5595, 0.9261], ["Al", 0.2391, 0.7595, 0.6563], ["O", 0.5067, 0.5135, 0.8405], ["Y", 0.4042, 0.6353, 0.7984], ["O", 0.8968, 0.5931, 0.5598], ["Al", 0.5345, 0.4407, 0.6391], ["O", 0.535, 0.5368, 0.5963], ["Al", 0.921, 0.7021, 0.522], ["O", 0.0063, 0.638, 0.4823], ["O", 0.1023, 0.4367, 0.6967], ["O", 0.7475, 0.396, 0.5454], ["Y", 0.5133, 0.0696, 0.7134], ["Al", 0.6349, 0.0402, 0.9192], ["O", 0.7954, 0.7405, 0.7768], ["Al", 0.6017, 0.6536, 0.7011], ["O", 0.3615, 0.1958, 0.8497], ["O", 0.6342, 0.3227, 0.6276], ["O", 0.118, 0.8513, 0.6455], ["O", 0.9978, 0.7583, 0.7421], ["O", 0.0597, 0.376, 0.5914], ["O", 0.3937, 0.0876, 0.774], ["O", 0.5937, 0.0306, 0.6508], ["O", 0.8816, 0.5309, 0.7186], ["O", 0.1676, 0.2224, 0.7956], ["O", 0.9713, 0.8038, 0.8323], ["Al", 0.6756, 0.3027, 0.9005], ["Al", 0.7395, 0.8827, 0.5437], ["O", 0.3777, 0.883, 0.4676], ["O", 0.0151, 0.4619, 0.905], ["Y", 0.7361, 0.3706, 0.7083], ["O", 0.5409, 0.6873, 0.751], ["O", 0.402, 0.8671, 0.9796], ["O", 0.1324, 0.6552, 0.8851], ["O", 0.6532, 0.9465, 0.7307], ["O", 0.5018, 0.1, 0.4877], ["O", 0.6165, 0.7067, 0.9544], ["O", 0.8261, 0.2753, 0.9154], ["O", 0.9983, 0.5911, 0.6356], ["O", 0.2662, 0.2959, 0.7192], ["O", 0.6017, 0.0465, 0.8115], ["Al", 0.2116, 0.1625, 0.9392], ["Al", 0.8577, 0.6762, 0.7323], ["Y", 0.4106, 0.2698, 0.5205], ["O", 0.3388, 0.3817, 0.5734], ["Y", 0.2416, 0.016, 0.6137], ["Y", 0.3686, 0.3768, 0.8933], ["O", 0.3871, 0.0816, 0.574], ["O", 0.6044, 0.1265, 0.9668], ["O", 0.6241, 0.1648, 0.8807], ["O", 0.1335, 0.1868, 0.4549], ["Al", 0.0952, 0.2757, 0.4984], ["O", 0.2229, 0.915, 0.5548], ["Al", 0.8658, 0.8796, 0.869], ["O", 0.7617, 0.8237, 0.5934], ["O", 0.4093, 0.8608, 0.8061], ["O", 0.7814, 0.0201, 0.8913], ["Y", 0.5091, 0.1585, 0.6172]]}, "definitions": "The barrier for holes is the channel's valence edge less the insulator's, and that for electrons is the insulator's conduction edge less the channel's. By our own rule, the glass's valence edge passes over one filled level for every 20 anions, which in oxides usually puts it 0.2 to 0.7 eV under the highest, and with nitrogen can put it further. Its conduction edge passes over up to as many empty levels that are spread over fewer than ten atoms.", "run_times": ["r²SCAN and HSE06 on the channel's crystal in our DFT code (8 atoms): 46 s on 16 vCPUs (Intel Xeon).", "melt, quench and vibrations of the glass with PET-MAD, 6 runs (110 atoms): 780 to 2,327 s each on 4 vCPUs (AMD EPYC, Intel Xeon).", "r²SCAN relaxation of the glass in our DFT code, 6 runs (110 atoms): 88 to 298 s each on 16 vCPUs (AMD EPYC, Intel Xeon).", "levels of the glass in our DFT code, once with HSE06 and twice with dielectric-dependent PBE0, 6 runs (110 atoms): 151 to 569 s each on 16 vCPUs (AMD EPYC).", "melt and quench of the insulator on the channel with PET-MAD, 10 runs (245 atoms): 569 to 1,278 s each on 16 vCPUs (AMD EPYC, Intel Xeon).", "r²SCAN relaxation of the stack in our DFT code, 10 runs (245 atoms): 190 to 806 s each on 16 vCPUs (AMD EPYC, Intel Xeon)."]}